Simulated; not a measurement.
{"formula": "C26H36Br2N4O6", "space_group": "P-1", "property": "spin–orbit splittings at the band edges", "method": {"name": "r²SCAN with spin–orbit coupling", "program": "dft", "known_error": "In our tests on 11 semiconductors with no atom heavier than tellurium, r²SCAN's split-off energies were typically 5% under the measured ones (in Carrier and Wei, arXiv:cond-mat/0403409), while its gaps are usually too narrow, and its spin splittings have had only one test against measurement (Sakano et al., arXiv:1205.3005)."}, "notes": ["The bands, and so the gap, were made self-consistent with spin–orbit coupling, with no atom moved.", "The crystal has an inversion, which with time reversal keeps every level twofold, so no band's spins are split.", "Coordinates of k are in the reciprocal axes of the conventional cell.", "The remaining notes are on the crystal's structure and ground state.", "In a crystal of molecules, the gap in r²SCAN+rVV10 was typically 35 to 45% narrower than by G₀W₀ in our tests."], "values": {"r²SCAN_gap_without_the_coupling_eV": 3.28, "r²SCAN_gap_with_the_coupling_eV": 3.28, "valence_top_at": "zone-boundary point k = (0.5, −0.5, 0)", "conduction_bottom_at": "zone-boundary point k = (0, 0.5, 0)", "valence_spin_splitting_meV": 0, "valence_spin_splitting_coefficient_α_eV_Å": 0, "conduction_spin_splitting_meV": 0, "conduction_spin_splitting_coefficient_α_eV_Å": 0}, "structure": {"cell": {"a": 5.118, "b": 11.422, "c": 12.173, "alpha": 70.33, "beta": 82.39, "gamma": 88.24}, "sites": [["C", "2i", 0.0338, 0.3331, 0.4888], ["C", "2i", 0.0486, 0.0496, 0.8236], ["C", "2i", 0.0895, 0.7691, 0.1291], ["C", "2i", 0.112, 0.4641, 0.4793], ["C", "2i", 0.1236, 0.2818, 0.1295], ["C", "2i", 0.137, 0.8912, 0.1185], ["C", "2i", 0.1408, 0.2898, 0.804], ["C", "2i", 0.178, 0.155, 0.1181], ["C", "2i", 0.1941, 0.1384, 0.4443], ["C", "2i", 0.2616, 0.2686, 0.4401], ["C", "2i", 0.3141, 0.226, 0.7482], ["C", "2i", 0.3705, 0.3612, 0.1036], ["C", "2i", 0.4054, 0.0867, 0.3767], ["H", "2i", 0.0161, 0.6727, 0.9324], ["H", "2i", 0.0343, 0.7216, 0.4191], ["H", "2i", 0.0087, 0.1366, 0.4091], ["H", "2i", 0.018, 0.2707, 0.2167], ["H", "2i", 0.1337, 0.6625, 0.56], ["H", "2i", 0.1772, 0.8993, 0.7797], ["H", "2i", 0.1599, 0.0738, 0.5348], ["H", "2i", 0.1882, 0.5156, 0.3873], ["H", "2i", 0.2317, 0.7226, 0.0845], ["H", "2i", 0.2764, 0.4594, 0.5301], ["H", "2i", 0.3127, 0.9398, 0.0664], ["H", "2i", 0.3266, 0.3258, 0.3488], ["H", "2i", 0.3203, 0.4516, 0.1116], ["H", "2i", 0.4315, 0.2645, 0.4873], ["H", "2i", 0.4658, 0.376, 0.0146], ["H", "2i", 0.5009, 0.9498, 0.322], ["H", "2i", 0.4946, 0.2697, 0.6945], ["H", "2i", 0.5104, 0.317, 0.1648], ["O", "2i", 0.3515, 0.9758, 0.3731], ["O", "2i", 0.3818, 0.1313, 0.0654], ["O", "2i", 0.3886, 0.8565, 0.6725], ["N", "2i", 0.0265, 0.9278, 0.829], ["N", "2i", 0.2682, 0.1087, 0.7572], ["Br", "2i", 0.2243, 0.455, 0.7901]], "relaxed_in": "r²SCAN+rVV10", "starting_structure": "a measured one from the Crystallography Open Database"}, "ground_state": {"method": "r²SCAN+rVV10", "program": "dft", "energy_above_hull_meV_per_atom": 165, "magnetic_order": "none"}, "notes_on_the_results": {"notes": ["Without the coupling, neither edge is a threefold level that lies clear of the other bands, so no split-off energy is given."]}, "run_times": {"this_property": ["r²SCAN single point, 2 runs (74 atoms): 12 s (16 k-points) and 39 s (72 k-points) on 16 vCPUs (Intel Xeon).", "r²SCAN single point with band energies, 2 runs (74 atoms, 16 k-points): 25 s (bands at 53 k-points) and 32 s (bands at 86 k-points) on 16 vCPUs (Intel Xeon).", "r²SCAN+SOC single point with band energies (74 atoms, 16 k-points, with a search for the band edges over many further k-points): 39 s on 16 vCPUs (Intel Xeon).", "Together these used 39 vCPU-minutes."]}}